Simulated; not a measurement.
{"formula": "LuAuSi", "space_group": "P-6m2", "property": "surface energy and work function", "of": {"face": "(0 0 0 1)", "termination": "half a plane of Lu, with Au at 1.56 Å beneath it as cut"}, "method": {"name": "r²SCAN on a slab", "program": "dft", "known_error": "In our r²SCAN tests, work functions were 0.2 eV too low on average and up to 0.7 (37 faces of 16 crystals), and five elements' mean surface energies within 21% of measurement; compounds' are untested."}, "notes": ["The surface stress is rough: in our test on one face of a metal, it went from 0.8 to 1.9 N/m with the mesh and the thickness.", "The cut leaves half of one plane on each side, and a face that ends in a whole plane can have very different values.", "The cut breaks 18.9 Lu–Au (2.93 Å), 18.9 Lu–Si (3.22 Å), 6.3 Au–Au (3.13 Å) and 6.3 Lu–Lu (3.59 Å) bonds per nm², for the two new faces together.", "The slab is bare and stoichiometric. A learned potential (PET-OMat) chose its cut and starting positions, from which r²SCAN relaxed it. A reconstruction may have been missed, and no other thickness was tried.", "The values leave out spin–orbit coupling."], "values": {"surface_energy_J_per_m2": 1.54, "work_function_eV": 2.63, "tensile_surface_stress_averaged_over_directions_N_per_m": 0.7, "outer_atoms_move_out_from_slab_middle_A": {"Lu": -0.25}}, "structure": {"cell": {"a": 4.282, "c": 7.175}, "sites": [["Lu", "1a", 0, 0, 0], ["Lu", "1b", 0, 0, 0.5], ["Au", "2h", "1/3", "2/3", 0.2181], ["Si", "2i", "2/3", "1/3", 0.2882]], "relaxed_in": "r²SCAN", "starting_structure": "a measured one from the Crystallography Open Database", "slab": {"atoms": 24, "thickness_A": 14.4, "surface_cell": {"a": 4.28, "b": 7.42, "gamma": 90.0}}}, "ground_state": {"method": "r²SCAN", "program": "dft", "energy_above_hull_meV_per_atom": 0, "magnetic_order": "none"}, "notes_on_the_results": {"notes": ["Another cut of this face gives 1.42 J/m², as the mean of its two sides."]}, "run_times": {"this_property": ["The learned potential PET-OMat, first guess at the structure, which DFT may not use (6 atoms): 7 s on 4 vCPUs (AMD EPYC).", "The learned potential PET-OMat, screening and relaxations of candidate slabs, 3 runs (at most 112 atoms): from 33 s (1 face) to 3.7 min (12 faces) on 16 vCPUs (AMD EPYC), summing to 5.2 min.", "r²SCAN relaxation in a fixed cell, 5 runs (cell with vacuum): from 17 s (12 atoms, 81 k-points, 5 steps) to 81 s (24 atoms, 54 k-points, 7 steps) on 16 vCPUs, summing to 4.8 min.", "r²SCAN single point, 5 runs: from 42 s (12 atoms, 1,040 k-points) to 77 s (30 atoms, 78 k-points, cell with vacuum) on 16 vCPUs (AMD EPYC), summing to 5.1 min.", "r²SCAN single point, 4 runs: from 22 s (6 atoms, 1,690 k-points) to 83 s (6 atoms, 1,872 k-points) on 4 vCPUs (AMD EPYC), summing to 3.7 min.", "Together these used 4.3 vCPU-hours.", "These runs were for 5 cuts of its faces together."]}}